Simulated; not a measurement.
{"formula": "K2(H6TeO6)(SeO4)", "space_group": "C2/c", "property": "orbital make-up of the electronic states", "method": {"name": "r²SCAN, with Löwdin's projections of the states", "program": "our DFT code", "known_error": "In our tests on 61 crystals, our DFT code and VASP agreed within 0.05 eV on a centre and 1 point on a share nine times in ten, but another choice of orbitals often changes a share by 10 to 60% of itself, and typically moves a centre by 0.1 eV, or by 0.3 for an early metal's d and 0.7 for a metal's p."}, "notes": ["Our DFT code projects the states on free atoms' orbitals, made orthogonal by Löwdin's method, and our own script averages over energy, so counts and shares are approximate.", "A shell's centre is the mean energy of the middle 80% of its filled states, over all its element's atoms, and its marks are the means around their 10% and 90% points. Its count includes its share of the bonds, so a formally empty shell has one too.", "What a shell has below the lowest energy that is counted, as in the 2s bands of N, O and F, is left out, so its count can be short.", "Energies are from the valence-band top, and states are counted down to −12 eV, or −17 for K 3p and Te 5s. A shell may have gaps between its marks, so its centre is a mean and needn't be a level. Weight in a distant band can pull a mark far out, and the centre too.", "The shares of the highest filled and the lowest empty state are means over any states that are degenerate with them. Those within 0.3 eV can differ, since a flatter band nearby can outweigh that state.", "These states are calculated without spin–orbit coupling, which would split Se 4p and Te 5p.", "The remaining notes are on the crystal's structure and ground state.", "The gap in r²SCAN is typically 20 to 30% too narrow, by our tests."], "caution": "Some of these results are doubtful; see the notes after them.", "values": {"filled_shells": {"K 3p": {"electrons_per_atom": 6.0, "centre_eV": -10.48, "lower_mark_eV": -10.5, "upper_mark_eV": -10.4}, "H 1s": {"electrons_per_atom": 0.3, "centre_eV": -5.71, "lower_mark_eV": -8.6, "upper_mark_eV": -2.9}, "Te 5s": {"electrons_per_atom": 0.8, "centre_eV": -9.95, "lower_mark_eV": -10.3, "upper_mark_eV": -8.2}, "Te 5p": {"electrons_per_atom": 1.4, "centre_eV": -5.66, "lower_mark_eV": -6.6, "upper_mark_eV": -2.8}, "Se 4p": {"electrons_per_atom": 1.4, "centre_eV": -4.72, "lower_mark_eV": -5.7, "upper_mark_eV": -3.3}, "O 2p": {"electrons_per_atom": 5.0, "centre_eV": -2.13, "lower_mark_eV": -6.2, "upper_mark_eV": -0.2}}, "shares_within_0.3_eV_of_the_valence_band_top_percent": {"O 2p": 99, "the rest": 1}, "shares_within_0.3_eV_of_the_conduction_band_bottom_percent": {"O 2p": 35, "Te 5s": 20, "H 1s": 5, "the rest": 40}, "shares_of_the_highest_filled_state_percent": {"O 2p": 99, "the rest": 1}, "shares_of_the_lowest_empty_state_percent": {"O 2p": 30, "Te 5s": 17, "H 1s": 5, "the rest": 47}}, "structure": {"cell": {"a": 11.575, "b": 6.424, "c": 13.758, "beta": 106}, "sites": [["K", "8f", 0.1512, 0.196, 0.6395], ["H", "8f", 0.0952, 0.4823, 0.4326], ["H", "8f", 0.1059, 0.0152, 0.8926], ["H", "8f", 0.1616, 0.3007, 0.1399], ["Te", "4c", 0.25, 0.25, 0], ["Se", "4e", 0, 0.2876, 0.25], ["O", "8f", 0.034, 0.4342, 0.1629], ["O", "8f", 0.0982, 0.1114, 0.9473], ["O", "8f", 0.1175, 0.1405, 0.3], ["O", "8f", 0.1713, 0.4834, 0.4873], ["O", "8f", 0.2325, 0.2207, 0.1352]], "relaxed_in": "r²SCAN", "starting_structure": "a measured one from the Crystallography Open Database"}, "ground_state": {"method": "r²SCAN", "program": "our DFT code", "energy_above_hull_meV_per_atom": 0, "magnetic_order": "none"}, "notes_on_the_results": {"notes": ["The highest energy at which K 3p holds most of the states is −10.44 eV, and the next band begins 0.30 eV above that.", "The rest of the states lies in shells that aren't named, such as most elements' outer s, or in no orbital, as between the atoms. At the conduction-band bottom it is so large that the named shells are a poor description. Most metals' empty p shells aren't projected on, so their neighbours' counts and shares take in part of that weight."]}, "run_times": {"this_property": ["Our DFT code, r²SCAN single point with density of states (40 atoms, 5×5×5 k-mesh, 10×10×10 k-mesh for the density of states): 2.6 min on 16 vCPUs (AMD EPYC)."]}}